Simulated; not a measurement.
{"formula": "C8H20N2O2S", "space_group": "C2/c", "property": "orbital make-up of the electronic states", "method": {"name": "r²SCAN+rVV10, with Löwdin's projections of the states", "program": "our DFT code", "known_error": "In our tests on 61 crystals, our DFT code and VASP agreed within 0.05 eV on a centre and 1 point on a share nine times in ten, but another choice of orbitals often changes a share by 10 to 60% of itself, and typically moves a centre by 0.1 eV, or by 0.3 for an early metal's d and 0.7 for a metal's p."}, "notes": ["Our DFT code projects the states on free atoms' orbitals, made orthogonal by Löwdin's method, and our own script averages over energy, so counts and shares are approximate.", "A shell's centre is the mean energy of the middle 80% of its filled states, over all its element's atoms, and its marks are the means around their 10% and 90% points. Its count includes its share of the bonds, so a formally empty shell has one too.", "Energies are from the valence-band top, and states are counted down to −12 eV. A shell may have gaps between its marks, so its centre is a mean and needn't be a level. Weight in a distant band can pull a mark far out, and the centre too.", "The shares of the highest filled and the lowest empty state are means over any states that are degenerate with them. Those within 0.3 eV can differ, since a flatter band nearby can outweigh that state.", "The remaining notes are on the crystal's structure and ground state.", "In a crystal of molecules, the gap in r²SCAN+rVV10 was typically 35 to 45% narrower than by G₀W₀ in our tests."], "caution": "Some of these results are doubtful; see the notes after them.", "values": {"filled_shells": {"C 2p": {"electrons_per_atom": 3.1, "centre_eV": -3.98, "lower_mark_eV": -7.8, "upper_mark_eV": -1.9}, "H 1s": {"electrons_per_atom": 0.7, "centre_eV": -4.84, "lower_mark_eV": -10.8, "upper_mark_eV": -1.9}, "O 2p": {"electrons_per_atom": 4.8, "centre_eV": -3.23, "lower_mark_eV": -6.9, "upper_mark_eV": -1.6}, "N 2p": {"electrons_per_atom": 3.9, "centre_eV": -4.29, "lower_mark_eV": -9.5, "upper_mark_eV": 0.0}, "S 3p": {"electrons_per_atom": 1.4, "centre_eV": -7.03, "lower_mark_eV": -10.0, "upper_mark_eV": -3.5}}, "shares_within_0.3_eV_of_the_valence_band_top_percent": {"N 2p": 71, "C 2p": 10, "H 1s": 8, "O 2p": 6, "the rest": 4}, "shares_within_0.3_eV_of_the_conduction_band_bottom_percent": {"H 1s": 41, "C 2p": 13, "N 2p": 1, "the rest": 44}, "shares_of_the_highest_filled_state_percent": {"N 2p": 71, "C 2p": 9, "H 1s": 8, "O 2p": 7, "the rest": 5}, "shares_of_the_lowest_empty_state_percent": {"H 1s": 41, "C 2p": 13, "N 2p": 1, "the rest": 45}}, "structure": {"cell": {"a": 8.045, "b": 6.296, "c": 21.924, "beta": 100.8}, "sites": [["C", "8f", 0.0059, 0.2376, 0.3306], ["C", "8f", 0.0281, 0.0342, 0.9148], ["C", "8f", 0.0582, 0.3535, 0.4419], ["C", "8f", 0.0904, 0.1812, 0.3969], ["H", "8f", 0.0007, 0.0974, 0.3006], ["H", "8f", 0.0775, 0.3635, 0.0575], ["H", "8f", 0.049, 0.1579, 0.8821], ["H", "8f", 0.1076, 0.0284, 0.5849], ["H", "8f", 0.0996, 0.5091, 0.4287], ["H", "8f", 0.1242, 0.2903, 0.1704], ["H", "8f", 0.0927, 0.0803, 0.9613], ["H", "8f", 0.1227, 0.3194, 0.4893], ["H", "8f", 0.2114, 0.3596, 0.2968], ["H", "8f", 0.227, 0.1692, 0.3975], ["O", "8f", 0.1313, 0.3293, 0.7277], ["N", "8f", 0.0993, 0.4108, 0.3069], ["S", "4e", 0, 0.5558, 0.25]], "relaxed_in": "r²SCAN+rVV10", "starting_structure": "a measured one from the Crystallography Open Database"}, "ground_state": {"method": "r²SCAN+rVV10", "program": "our DFT code", "energy_above_hull_meV_per_atom": 117, "magnetic_order": "none"}, "notes_on_the_results": {"notes": ["What a shell has below the lowest energy that is counted, as in the 2s bands of N, O and F, is left out, so its count can be short. That limit may run through a band here, so the marks and centres of H 1s and S 3p may depend on it.", "The rest of the states lies in shells that aren't named, such as most elements' outer s, or in no orbital, as between the atoms. At the conduction-band bottom it is so large that the named shells are a poor description.", "The remaining notes are on the crystal's structure and ground state.", "Its volume ends 10% smaller than in the measured structure from which it began. The calculation leaves out thermal and zero-point expansion."]}, "run_times": {"this_property": ["Our DFT code, r²SCAN+rVV10 single point with density of states (66 atoms, 5×5×5 k-mesh, 11×11×11 k-mesh for the density of states): 7.4 min on 16 vCPUs (Intel Xeon)."]}}